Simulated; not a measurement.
{"formula": "NaAmS2", "space_group": "R-3m", "property": "orbital make-up of the electronic states", "method": {"name": "r²SCAN, with Löwdin's projections of the states", "program": "our DFT code", "known_error": "In our tests on 61 crystals, our DFT code and VASP agreed within 0.05 eV on a centre and 1 point on a share nine times in ten, but another choice of orbitals often changes a share by 10 to 60% of itself, and typically moves a centre by 0.1 eV, or by 0.3 for an early metal's d and 0.7 for a metal's p."}, "notes": ["Our DFT code projects the states on free atoms' orbitals, made orthogonal by Löwdin's method, and our own script averages over energy, so counts and shares are approximate.", "A shell's centre is the mean energy of the middle 80% of its filled states, over all its element's atoms, and its marks are the means around their 10% and 90% points. Its count includes its share of the bonds, so a formally empty shell has one too.", "Energies are from the Fermi level, and states are counted down to −12 eV, or −17 for Am 6d and S 3p. A shell may have gaps between its marks, so its centre is a mean and needn't be a level. Weight in a distant band can pull a mark far out, and the centre too.", "In reality the 5f states of Am are much changed by spin–orbit coupling and by correlation, which are left out, so their figures are only a rough guide.", "Densities of states are of both spins, and are converged to about 5%, except beside narrow peaks and in dips. Those at the Fermi level are averaged over about 0.1 eV, so beside a steep edge they take in its tail.", "The rest of the states lies in shells that aren't named, such as most elements' outer s, or in no orbital, as between the atoms. Most metals' empty p shells aren't projected on, so their neighbours' counts and shares take in part of that weight.", "The d shell of Am is wide enough to take in part of the neighbours' states, so its weight in the filled states and at the Fermi level can be too high.", "The remaining notes are on the crystal's structure and ground state.", "Nearly all the compounds of Am from which the hull is built are copies of like elements' compounds, so a missing competing phase is likelier than usual.", "A partly filled 5f shell has several states in r²SCAN, and a calculation can end in one that is up to 0.1 eV per atom above the lowest, with another gap and another ranking of the magnetic orders. In our tests against measurement, r²SCAN bound trivalent americium too weakly, by about 0.8 eV for each Am atom, and tetravalent by 0.4. So it can make americium divalent where it really isn't.", "The ground state's moments on americium are the spins alone, without the orbital moments that spin–orbit coupling brings. In trivalent americium, the usual kind, the orbital moment cancels the spin, so americium may really have no moment.", "r²SCAN puts the filled 5f levels of americium too high and the empty ones too low, which can close a gap, and then makes its magnetic order unreliable.", "r²SCAN can give a metal moments that are too large, or that the real one lacks, and can choose the wrong order."], "structure": {"cell": {"a": 4.099, "c": 19.535}, "sites": [["Na", "3a", 0, 0, 0], ["Am", "3b", 0, 0, 0.5], ["S", "6c", 0, 0, 0.2431]], "relaxed_in": "r²SCAN", "starting_structure": "a guess, made by putting other elements into another crystal's structure, with its cell estimated from like compounds, by learned potentials and a fit to DFT's volumes"}, "values": {"filled_shells": {"Am 6d": {"electrons_per_atom": 2.0, "centre_eV": null, "lower_mark_eV": null, "upper_mark_eV": -2.0}, "Am 5f": {"electrons_per_atom": 6.4, "centre_eV": -0.87, "lower_mark_eV": -2.0, "upper_mark_eV": -0.4}, "S 3p": {"electrons_per_atom": 4.7, "centre_eV": -2.61, "lower_mark_eV": -3.7, "upper_mark_eV": -1.7}}, "states_at_the_fermi_level_per_eV_per_atom": 0.57, "mean_states_per_eV_per_atom_in_ranges_from_the_fermi_level": {"−1.5 to 0 eV": 1.0, "−0.3 to 0 eV": 0.52, "0 to 0.3 eV": 0.52, "0 to 1.5 eV": 0.17}, "shares_at_the_fermi_level_percent": {"Am 5f": 75, "S 3p": 20, "Am 6d": 2, "the rest": 2}, "states_at_the_fermi_level_per_eV_per_atom_of_its_element": {"Am 6d": 0.055, "Am 5f": 1.7, "S 3p": 0.23}}, "ground_state": {"method": "r²SCAN", "program": "our DFT code", "energy_above_hull_meV_per_atom": 0, "magnetic_order": "ferromagnetic"}, "notes_on_the_results": {"notes": ["Part of Am 6d lies far down, among the s bands, which pull its lower mark down to −12.3 eV, and can pull its centre too, which comes out at −4.69 eV, so neither is given as a value.", "Within 1.5 eV of the Fermi level the density of states, per eV and atom and averaged over about 0.1 eV, is highest (2.34) at −0.75 eV. It stays above half of that from −0.97 to −0.48 eV. Unaveraged, it is under 0.002, as in a gap or a very light band, from about +0.92 to +1.62 eV."]}, "run_times": {"this_property": ["Our DFT code, r²SCAN single point with density of states (4 atoms, 10×10×10 k-mesh, 19×19×19 k-mesh for the density of states, spin-polarised): 14 s on 16 vCPUs (AMD EPYC)."]}}